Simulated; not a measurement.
{"formula": "BaCuBe2F8", "space_group": "C2/m", "property": "magnetic ground state among collinear orders", "method": {"name": "r²SCAN+U (U = 3 eV on Cu)", "program": "dft", "known_error": "It can choose the wrong order, or give one to a crystal that really has none, and on three antiferromagnets of divalent Cu in our tests, r²SCAN with a U made the strongest coupling 1.3 to 1.9 times the measured one. Its competing phases and elements may have used any of our builds. Put on one zero, their energies agreed within 0.13 meV per atom in nine of ten, but about one magnetic run in fifty ended in another state."}, "notes": ["The moments are spins alone, and a site's is that within a sphere whose radius is about 0.4 of its atom's shortest bond.", "A label such as F1 counts that element's sites, in the structure's order.", "In our tests on five chlorides and bromides, the gap in r²SCAN with a U was up to 1.5 eV too narrow. We have tested no fluoride, whose gap may be several eV too narrow."], "caution": "Some of these results are doubtful; see the notes after them.", "values": {"magnetic_order": "ferromagnetic", "kind_of_order_is_decided_in_this_method": false, "net_moment_μB_per_formula_unit": 1.0, "magnetisation_T": 0.073, "site_moments_μB": {"Cu": 0.83, "F1": 0.04}, "list_of_orders": [{"order": "spins opposed in half of the Cu–Cu pairs at 4.76 Å and none at 7.68 Å", "energy_meV_per_magnetic_atom": 0.0}, {"order": "spins opposed in half of the Cu–Cu pairs at 4.76 Å and all at 7.68 Å", "energy_meV_per_magnetic_atom": 0.0}, {"order": "spins opposed in none of the Cu–Cu pairs at 4.76 Å and all at 7.68 Å", "energy_meV_per_magnetic_atom": 0.0}, {"order": "parallel spins", "energy_meV_per_magnetic_atom": 0}, {"order": "spins opposed in all of the Cu–Cu pairs at 4.76 Å and none at 7.68 Å", "energy_meV_per_magnetic_atom": 0.1}]}, "structure": {"cell": {"a": 7.885, "b": 5.318, "c": 7.68, "beta": 97.52}, "sites": [["Ba", "2a", 0, 0, 0], ["Cu", "2c", 0, 0, 0.5], ["Be", "4i", 0.3788, 0, 0.7124], ["F", "4i", 0.2375, 0, 0.5546], ["F", "4i", 0.3158, 0, 0.8975], ["F", "8j", 0.0106, 0.2603, 0.2956]], "relaxed_in": "r²SCAN+U (U = 3 eV on Cu)", "starting_structure": "a calculated one from the Alexandria database"}, "ground_state": {"method": "r²SCAN+U", "program": "dft", "energy_above_hull_meV_per_atom": 37}, "notes_on_the_results": {"notes": ["By their coarse meshes of k-points, the list's energies can be several meV off.", "The lowest orders that were compared lie within 1 meV per magnetic atom of each other, so in this method the crystal would order only below about 10 K, if at all, unless other pairs of spins couple more strongly.", "The magnetic order is undecided, since the lowest states are too close to rank with confidence. One of them has opposed spins and no net moment, and the values are for another.", "This is the lowest state found from seven collinear starts. The list's distances and energies, per Cu, are from rougher runs with fewer k-points, on the structure relaxed from parallel spins. With the full k-points, and relaxed only where that promised a gain, the best other state lies within 0.1 meV per Cu of it. The gap depends on the order: in r²SCAN+U and on the same k-points, another state, with opposed spins and no net moment, has a gap that is 0.12 eV wider. The list leaves out further states, from +0.1 up.", "The electrons with a U may settle in several states, and this is the lowest that a search found in this cell."]}}